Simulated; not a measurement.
{"formula": "C3H8O6P2Zn", "space_group": "P2_1/c", "property": "spin–orbit splittings at the band edges", "method": {"name": "r²SCAN with spin–orbit coupling", "program": "dft", "known_error": "In our tests on 11 semiconductors with no atom heavier than tellurium, r²SCAN's split-off energies were typically 5% under the measured ones (in Carrier and Wei, arXiv:cond-mat/0403409), while its gaps are usually too narrow, and its spin splittings have had only one test against measurement (Sakano et al., arXiv:1205.3005)."}, "notes": ["The bands, and so the gap, were made self-consistent with spin–orbit coupling, with no atom moved.", "The crystal has an inversion, which with time reversal keeps every level twofold, so no band's spins are split.", "Coordinates of k are in the reciprocal axes of the conventional cell.", "The remaining notes are on the crystal's structure and ground state.", "The gap in r²SCAN+rVV10 is typically 20 to 30% too narrow, by our tests."], "structure": {"cell": {"a": 8.584, "b": 4.99, "c": 19.429, "beta": 114.15}, "sites": [["Zn", "4e", 0.1257, 0.0798, 0.1906], ["H", "4e", 0.1102, 0.1566, 0.5182], ["H", "4e", 0.1246, 0.7039, 0.4657], ["H", "4e", 0.1319, 0.1127, 0.3884], ["H", "4e", 0.3323, 0.1858, 0.5549], ["H", "4e", 0.3477, 0.7086, 0.5091], ["H", "4e", 0.355, 0.1139, 0.4336], ["H", "4e", 0.4632, 0.0249, 0.8615], ["H", "4e", 0.4661, 0.1013, 0.3121], ["C", "4e", 0.2286, 0.0405, 0.5412], ["C", "4e", 0.2354, 0.6625, 0.9834], ["C", "4e", 0.2431, 0.5176, 0.9156], ["P", "4e", 0.2534, 0.7332, 0.8441], ["P", "4e", 0.2502, 0.6086, 0.1286], ["O", "4e", 0.0962, 0.5932, 0.3088], ["O", "4e", 0.1276, 0.6574, 0.6115], ["O", "4e", 0.2379, 0.0989, 0.6825], ["O", "4e", 0.2896, 0.5641, 0.7865], ["O", "4e", 0.4161, 0.5916, 0.3896], ["O", "4e", 0.438, 0.7332, 0.1655]], "relaxed_in": "r²SCAN+rVV10", "starting_structure": "a measured one from the Crystallography Open Database"}, "values": {"r²SCAN_gap_without_the_coupling_eV": 5.87, "r²SCAN_gap_with_the_coupling_eV": 5.87, "valence_top_at": "zone-boundary point k = (0.5, 0, 0)", "conduction_bottom_at": "Γ", "valence_spin_splitting_meV": 0, "valence_spin_splitting_coefficient_α_eV_Å": 0, "conduction_spin_splitting_meV": 0, "conduction_spin_splitting_coefficient_α_eV_Å": 0}, "ground_state": {"method": "r²SCAN+rVV10", "program": "dft", "energy_above_hull_meV_per_atom": 41, "magnetic_order": "none"}, "notes_on_the_results": {"notes": ["Without the coupling, neither edge is a threefold level that lies clear of the other bands, so no split-off energy is given."]}, "run_times": {"this_property": ["r²SCAN single point, 2 runs (80 atoms): 13 s (12 k-points) and 25 s (70 k-points) on 16 vCPUs (AMD EPYC).", "r²SCAN single point with band energies, 2 runs (80 atoms, 12 k-points): 17 s (bands at 21 k-points) and 37 s (bands at 53 k-points) on 16 vCPUs (AMD EPYC).", "r²SCAN+SOC single point with band energies (80 atoms, 12 k-points, with a search for the band edges over many further k-points): 48 s on 16 vCPUs (AMD EPYC).", "Together these used 37 vCPU-minutes."]}}